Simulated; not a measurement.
{"material": "amorphous AlN", "defect": "Mg in place of Al", "method": "These results are calculated by density functional theory, in the hybrid HSE06 unless a key names another functional. The film is modelled by 6 periodic cells, with no surface, which were chosen from 12 for a low energy and a wide gap. First the learned potential PET-MAD-S 1.6 quenched them from the melt at about 100 K/ps, with springs to keep hot anions from pairing. r²SCAN then aged each by keeping whichever of over 100 local disturbances lowered it, and r²SCAN+rVV10 relaxed it to zero stress. Plain r²SCAN then relaxed its atoms once more. Each site is a random Al atom of a cell. The film only relaxes about the defect, and isn't melted or annealed with it, so an impurity that was there during growth may be bonded otherwise. Our plane-wave PAW DFT code relaxed each charge at fixed volume and spin, first in r²SCAN (500 eV) from distorted starts and from the neighbouring charges' structures, and then in HSE06 (450 eV) from the best of those, at the k-point (¼, ¼, ¼), with Γ too for the band edges. Spin–orbit coupling and zero-point motion are left out. Charged cells have Kumagai and Oba's correction, and vertical levels that of Gake et al., both in our own code, with the film's dielectric constants from perturbation theory in r²SCAN, at Γ in one to three of its cells.", "known_error": "In our tests, mostly on vacancies, H and main-group guests in oxides and nitrides, a site's thermodynamic level in HSE06 moved by 0.05 eV in VASP at the same structures (root mean square), by 0.2 in a cell four times as large, and by 0.2 with 60% more starts, which moved a mean of six sites by 0.1. Most hardly moved, and a few by 1 eV or more. Those starts moved HSE06's vertical levels by 0.4 eV, and formation energies in both HSE06 and r²SCAN by 0.2, apart from two sites in Si₃N₄. Where we compared them, HSE06's gaps of such cells lay from about 1.5 eV under measured ones (SiO₂ and AlN) to about 1 over (Nb₂O₅), so whether a level near an edge is in a real film's gap isn't settled.", "check_against_measurements": "We found no measured level of an identified defect in an amorphous nitride. In HSE06, eleven vertical levels in amorphous oxides were 0.9 eV from measured absorption, photoemission and detrapping energies (root mean square), which misses our bar of 0.6, though an absorption also has the attraction that these leave out. The error in a change was 1.2 eV, against 2.1 for predicting none. HSE06's thermodynamic levels in two silicate glasses failed against redox potentials in melts: under 80% of pairs were in order, and changes were worse than predicting none. A melt compensates each charge and these cells don't, and the errors follow the defect's charge, by about 1 eV for each unit.", "definitions": "A level is the Fermi level at which two relaxed charges are equal in energy, whatever barrier lies between them. A vertical level keeps the atoms of its first charge, and has no attraction between electron and hole. Each method's edges are its own highest filled and lowest empty levels of the same cell with nothing added. They can be tail states, and they and the film's own traps can lie on the miscoordinated atoms that a fast quench leaves. U is the level at which a charge gains an electron less that at which it loses one. It is given only at sites where every carrier is on or beside the defect, and the spin on the Mg changes in both steps with no bond between anions made or broken, so its mean needn't be the difference of the mean levels. A carrier counts as spread if under about half of it lies in a sphere of 15 atoms' volume. So small a cell can't hold a shallow, hydrogen-like state. A state with no unpaired electron is spin-restricted. Each method has its own state of each charge, which is the lowest that it found, except that one with a spread carrier has to be 0.7 eV lower to count, and one with a carrier trapped elsewhere 0.5 eV. Charges that weren't tried can be lower, as the film itself can trap further carriers. A bond is any contact within 0.45 Å of the covalent radii's sum that no third atom bridges at over 80°. Formation energies have the Fermi level at the method's own valence edge, and exchange atoms with hcp Mg and fcc Al. They leave out what the glass itself gained, where undoing the defect shows a gain. If the Mg held all the change, its formal valence would be the charge plus 3. An atom's spin or share is that in its Voronoi cell.", "charges_tried": ["0", "−1"], "site": "3 of 6", "place_angstrom": [4.44, 5.4, 8.62], "bonds_of_the_Al_that_was_there_in_r2scan": "N at 1.81, N at 1.82, N at 1.83, N at 1.96 Å", "the_host_cells_atoms_by_number_of_bonds_in_r2scan": {"Al": {"4": 52, "5": 2}, "N": {"3": 3, "4": 48, "5": 3}}, "structure_before_relaxing_made_from_the_r2scan_host": {"lattice_angstrom": [[10.705, 0.008, -0.05], [0.007, 10.596, -0.036], [-0.052, -0.034, 10.426]], "positions_angstrom": {"Al1": [0.18, 5.6, 6.19], "Al2": [9.74, 8.95, 0.03], "Al3": [0.81, 7.41, 4.49], "Al4": [8.64, 6.79, 5.51], "Al5": [7.85, 10.58, 8.71], "Al6": [9.98, 5.23, 3.28], "Al7": [3.62, 3.82, 0.92], "Al8": [7.0, 4.4, 2.62], "Al9": [1.84, 9.58, 0.05], "Al10": [10.07, 8.92, 7.12], "Al11": [5.59, 8.86, 8.34], "Al12": [6.46, 2.64, 7.84], "Al13": [5.96, 7.33, 3.9], "Al14": [3.19, 8.7, 2.7], "Al15": [0.47, 6.68, 9.17], "Al16": [4.3, 9.15, 5.43], "Al17": [2.91, 1.41, 4.51], "Al18": [7.41, 5.04, 7.98], "Al19": [2.12, 4.31, 3.84], "Al20": [-0.01, 2.29, 3.28], "Al21": [10.33, 1.39, 9.77], "Al22": [5.8, 7.03, 6.64], "Al23": [6.03, 1.78, 0.34], "Al24": [1.86, 9.56, 5.66], "Al25": [9.73, 3.55, 8.34], "Al26": [6.27, 4.8, 10.29], "Al27": [8.94, 8.24, 2.96], "Al28": [2.64, 1.92, 9.81], "Al29": [7.32, 9.58, 5.58], "Al30": [3.19, 8.3, 8.06], "Al31": [1.85, 4.06, 8.41], "Al32": [8.57, 0.94, 3.85], "Al33": [0.53, 4.23, 0.77], "Al34": [9.81, 0.95, 6.47], "Al35": [3.13, 6.24, 6.01], "Al36": [1.28, 0.94, 7.89], "Al37": [5.68, 10.45, 3.06], "Al38": [5.76, 1.91, 4.73], "Al39": [8.4, 3.54, 5.39], "Al40": [3.64, 7.24, 0.07], "Al41": [3.62, 3.23, 6.63], "Al42": [4.62, 9.96, 0.2], "Al43": [8.93, 6.2, 0.75], "Al44": [4.25, 5.97, 2.02], "Al45": [0.58, 10.03, 2.76], "Al46": [4.13, 0.78, 7.37], "Al47": [8.62, 3.26, 1.11], "Al48": [0.91, 7.22, 1.64], "Al49": [5.06, 4.71, 4.13], "Al50": [3.23, 1.11, 2.06], "Al51": [6.83, 8.67, 0.51], "Al52": [8.11, 7.39, 8.66], "Al53": [8.48, 0.32, 1.46], "N54": [9.85, 3.17, 10.23], "N55": [0.58, 10.27, 6.71], "N56": [6.72, 3.4, 0.99], "N57": [0.59, 3.99, 2.74], "N58": [9.0, 1.91, 2.27], "N59": [4.45, 5.41, 0.15], "N60": [7.79, 5.81, 9.69], "N61": [6.46, 10.6, 1.27], "N62": [7.19, 8.9, 9.14], "N63": [4.9, 6.19, 5.27], "N64": [6.61, 1.32, 9.07], "N65": [4.46, 1.24, 3.45], "N66": [10.4, 7.02, 3.04], "N67": [0.54, 9.0, 1.15], "N68": [2.75, 3.11, 5.08], "N69": [5.2, 2.13, 6.54], "N70": [2.11, 7.81, 9.44], "N71": [4.82, 8.82, 3.64], "N72": [5.82, 8.92, 6.45], "N73": [8.43, 8.01, 1.15], "N74": [1.66, 8.97, 3.89], "N75": [5.11, 8.23, 0.43], "N76": [7.69, 7.96, 4.39], "N77": [6.9, 0.4, 4.43], "N78": [9.37, 5.09, 5.05], "N79": [5.91, 5.89, 2.78], "N80": [3.18, 10.01, 1.32], "N81": [4.1, 2.0, 0.57], "N82": [2.02, 3.67, 10.25], "N83": [10.42, 1.91, 7.93], "N84": [4.74, 7.16, 8.19], "N85": [9.12, 0.07, 10.19], "N86": [3.3, 0.11, 5.81], "N87": [2.81, 7.11, 1.82], "N88": [0.28, 5.02, 7.99], "N89": [6.64, 3.56, 4.31], "N90": [1.51, 1.14, 3.07], "N91": [8.14, 3.51, 7.27], "N92": [2.87, 8.1, 6.28], "N93": [10.35, 7.49, 5.97], "N94": [7.57, 6.6, 7.03], "N95": [9.39, 10.05, 2.99], "N96": [3.17, 4.89, 7.42], "N97": [8.66, 4.9, 2.04], "N98": [3.66, 4.38, 2.74], "N99": [1.35, 0.59, 9.76], "N100": [5.85, 4.27, 8.54], "N101": [9.58, 2.03, 4.94], "N102": [4.12, 9.98, 8.68], "N103": [2.76, 2.12, 7.95], "N104": [9.89, 8.01, 8.79], "N105": [0.11, 6.04, 0.43], "N106": [8.57, 10.18, 6.89], "N107": [1.65, 5.79, 4.98], "Mg108": [4.44, 5.4, 8.62]}}, "gap_in_hse06_ev": 3.42, "gap_in_r2scan_ev": 2.65, "levels": [{"charges": "0/−1", "above_valence_edge_in_hse06_ev": 1.0, "below_conduction_edge_in_hse06_ev": 2.43, "above_valence_edge_in_r2scan_ev": 0.5, "notes_on_hse06": ["Here a carrier lies mainly on the film's atoms beyond the defect's first neighbours at charge 0, in a trap that the film has anyway or that the defect made."]}], "states_in_hse06": [{"charge": "0", "unpaired_electrons": 1, "carriers": "some trapped elsewhere in the film", "lowest_of_the_charges_tried_at_fermi_levels": "below 1.00 eV", "formation_energy_in_r2scan_ev": 2.5, "bonds_of_the_added_Mg": "N at 1.92, N at 1.93, N at 2.00, N at 2.08 Å", "atoms_with_most_spin": [{"atom": "N75", "spin": 0.73, "from_the_added_atom_angstrom": 3.7, "bonds": "Al at 1.84, Al at 1.86, Al at 1.90 Å"}, {"atom": "N84", "spin": 0.12, "from_the_added_atom_angstrom": 2.0, "bonds": "Al at 1.88, Al at 1.89, Al at 1.90, Mg at 2.00 Å"}], "unpaired_electrons_tried_in_either_method": [1], "starts": {"HSE06": 3, "r²SCAN": 9}, "largest_force_ev_per_angstrom": 0.014, "relaxed_positions_of_atoms_that_moved_over_0.15_angstrom": {"Al11": [5.59, 8.98, 8.25], "Al42": [4.62, 10.13, 0.1], "N84": [4.75, 7.3, 8.31], "N96": [3.05, 4.88, 7.3]}}, {"charge": "−1", "unpaired_electrons": 0, "lowest_of_the_charges_tried_at_fermi_levels": "above 1.00 eV", "formation_energy_in_r2scan_ev": 3.0, "correction_included_in_hse06_ev": 0.18, "bonds_of_the_added_Mg": "N at 1.92, N at 1.93, N at 1.98, N at 2.08 Å", "unpaired_electrons_tried_in_either_method": [0], "starts": {"HSE06": 1, "r²SCAN": 7}, "largest_force_ev_per_angstrom": 0.012, "relaxed_positions_of_atoms_that_moved_over_0.15_angstrom": {"N96": [3.05, 4.85, 7.3]}}]}